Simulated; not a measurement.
{"formula": "Mn", "space_group": "P4_132", "property": "Raman spectrum", "method": {"name": "harmonic modes at Γ, from force constants by displacements in r²SCAN", "program": "The DFT code, with our own scripts for the modes and their symmetries", "known_error": "In our tests on 8 metals, half of 23 measured Raman lines were met within 2.1%, but three were 13 to 15% off."}, "notes": ["The lines' areas aren't calculated.", "The magnetic order has less symmetry than the atoms, and the modes are averaged over its domains, so any splitting that it causes is left out.", "Scattering by magnons is left out.", "The k-points can move a metal's low modes far: in our tests a denser mesh raised one by half in one metal, and made a large imaginary one real in another.", "The remaining notes are on the crystal's structure and ground state.", "A real form can lie above another if it is made at high pressure or temperature. DFT can also misrank two forms, as r²SCAN puts rutile above anatase, and hcp Co above bcc.", "r²SCAN can give a metal moments that are too large, or that the real one lacks, and can choose the wrong order.", "r²SCAN's large moments on Mn made several metals' volumes over 5% too large in our tests."], "caution": "Some of these results are doubtful; see the notes after them.", "structure": {"cell": {"a": 6.586}, "sites": [["Mn", "8c", 0.0594, 0.0594, 0.0594], ["Mn", "12d", 0.125, 0.1975, 0.4475]], "relaxed_in": "r²SCAN", "starting_structure": "a measured one from the Crystallography Open Database"}, "values": {"lines_allowed_by_symmetry": 14, "strongest_line_cm-1": null, "strongest_line_percent_of_area": null, "strongest_line_efficiency_1e-9_per_cm_per_sr": null, "total_efficiency_1e-9_per_cm_per_sr": null, "lines": [{"frequency_cm-1": 134, "symmetry": "E"}, {"frequency_cm-1": 148, "symmetry": "T2"}, {"frequency_cm-1": 151, "symmetry": "A1"}, {"frequency_cm-1": 162, "symmetry": "T2"}, {"frequency_cm-1": 163, "symmetry": "E"}, {"frequency_cm-1": 176, "symmetry": "E"}, {"frequency_cm-1": 191, "symmetry": "T2"}, {"frequency_cm-1": 196, "symmetry": "E"}, {"frequency_cm-1": 201, "symmetry": "T2"}, {"frequency_cm-1": 223, "symmetry": "T2"}, {"frequency_cm-1": 247, "symmetry": "T2"}, {"frequency_cm-1": 259, "symmetry": "A1"}, {"frequency_cm-1": 271, "symmetry": "E"}, {"frequency_cm-1": 276, "symmetry": "T2"}], "optical_modes_by_where_symmetry_allows_them": {"Raman": "2A1 + 5E + 7T2", "infrared": "7T1", "neither Raman nor infrared": "3A2"}}, "ground_state": {"method": "r²SCAN", "program": "dft", "energy_above_hull_meV_per_atom": 21, "magnetic_order": "antiferromagnetic"}, "notes_on_the_results": {"notes": ["In frozen waves, with the same functional and other k-points, the mode nearest to the one at 271 cm⁻¹ lies at 258, so that frequency is doubtful.", "In r²SCAN the crystal has no gap, so any laser would be in resonance.", "A separate calculation of its harmonic spectrum, by frozen waves, found no imaginary mode at its own wavevectors.", "The remaining notes are on the crystal's structure and ground state.", "Its volume ends 13% larger than in the measured structure from which it began, which is beyond the usual error.", "The crystal lies 21 meV per atom above another structure of this formula, in space group Im-3m.", "A non-collinear magnetic order, of which none was calculated, is likely to be lower.", "In its magnetic order, a distortion strains the crystal by up to 0.9% and shifts atoms by up to 0.04 Å, which is averaged out in the structure that is given."]}, "run_times": {"this_property": ["r²SCAN finite-difference Γ-point phonons with their ground state (20 atoms, 320 k-points, spin-polarised): 1.9 h on 16 vCPUs (AMD EPYC)."]}}